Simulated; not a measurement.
{"formula": "Fe4Al3", "space_group": "I4/mmm", "property": "Bader charges", "method": {"name": "r²SCAN, with Bader's analysis of the density", "program": "our DFT code", "known_error": "In our tests on over 100 crystals, our DFT code's and VASP's mean charges of an element differed by 0.01 e in the median, and by about 0.3 e at most, in perchlorates, where our DFT code's match a calculation with all the electrons."}, "notes": ["Sites are numbered by element in the order of the structure's list, and are given only where an element's atoms differ by 0.05 e or more.", "A Bader charge is not an oxidation state: in a salt it's usually smaller, and in an alloy it also counts how the atoms share the space.", "Our own script averages the atoms' charges, and gives any maximum of the density on a bond between two like atoms of a non-metal or metalloid to those atoms.", "Electrons between the atoms, as in an electride, count as an atom's unless the density has a maximum there.", "The remaining notes are on the crystal's structure and ground state.", "r²SCAN puts the magnetic metals Cr, Fe and Co too low in energy beside many of their compounds, so one that has been made can seem unstable, most of all where that element is among its competing phases.", "r²SCAN can give a metal moments that are too large, or that the real one lacks, and can choose the wrong order."], "values": {"mean_charges_e": {"Fe": -0.79, "Al": 1.05}, "charges_of_unlike_sites_e": {"Fe1": -0.97, "Fe2": -0.6, "Al1": 1.26, "Al2": 0.94}, "mean_basin_volumes_Å3": {"Fe": 15.1, "Al": 9.6}}, "structure": {"cell": {"a": 3.05, "c": 19.151}, "sites": [["Fe", "4e", 0, 0, 0.1385], ["Fe", "4e", 0, 0, 0.4268], ["Al", "2a", 0, 0, 0], ["Al", "4e", 0, 0, 0.2931]], "relaxed_in": "r²SCAN", "starting_structure": "a calculated one from the Alexandria database"}, "ground_state": {"method": "r²SCAN", "program": "our DFT code", "energy_above_hull_meV_per_atom": 38, "magnetic_order": "antiferromagnetic"}, "run_times": {"this_property": ["Our DFT code, r²SCAN single point with Bader charges (14 atoms, 512 k-points, spin-polarised): 25 s on 16 vCPUs (AMD EPYC)."]}}